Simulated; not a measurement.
{"fragment": "H", "formula": "H", "covered_by": "H*, 15 in the cell, or 13.5 a nm²", "face": "Mo(321)", "about": "Part of a network of reactions for the thermal atomic layer deposition of Mo on itself. The slab was cut from the crystal at rev-vdW-DF2's lattice (a = 3.149 Å), and is 8.2 Å thick, with its lowest 45% of atoms held. It has narrow (110) terraces, between close-packed steps. In rev-vdW-DF2's tests of this slab with Cl, CO and an adatom, a finer k-mesh than the energies' moved an energy of adsorption by up to 0.02 eV (0.9%), a wider cell (where the site was the same) by 0.010 eV (0.5%), and more held layers by 0.007 eV (0.4%), where the percentages are of those energies' mean size.", "method": "Plane-wave PAW DFT in our DFT code. rev-vdW-DF2 made the structures and vibrations, from starts that learned potentials proposed, and r²SCAN+rVV10, optB88-vdW and RPBE are single points on those structures. optB88-vdW is close kin to rev-vdW-DF2, so their agreement shows little. RPBE has no dispersion, so it binds large fragments too weakly, to the slab and to each other. A star marks what is adsorbed. Energies are electronic, with no zero-point energy unless they say so. PET-MAD ran with D3 dispersion. The slab is Mo66, with its lowest 30 atoms held, in a cell of 1.11 nm² by 22.5 Å, with a dipole correction. Its k-mesh is 2×2 shifted for structures and 3×3 for energies, which are extrapolated from a Gaussian smearing of 0.2 eV. Each energy had a search for lower electronic states. rev-vdW-DF2's also tested for a magnet, and the other methods have spin only where it found one. In a bond or a structure the slab's atoms are marked (s) and the layer's (l), and z is from the slab's highest atom under the layer alone. Atoms count as bonded within 1.22 times the sum of their covalent radii plus 0.1 Å, and hollows of different stacking aren't told apart. Wavenumbers are with the slab held still, so by the reduced mass the stretch of a bond to one of its atoms is too low, by up to about half where that atom is much the lighter. The layer is held still too, so the stretch of a heavy atom's bond to one of its light atoms can be several times too low. The layer's copies are spectators, and whatever the equation names is added to them. Every structure has that same count, which stay whole on the slab but are arranged anew, and its energy is taken against the layer alone, as its own search arranged it, which needn't be the lowest way. What is added can squeeze the spectators into the rest of a small cell, which can cost more than on a wide face at this coverage. Only a metal atom that is added, bare or in a complex, may bond to spectators, and not if one of its ligands is their like. Any other bond to one counts as another species, and so as another step. Whether such a layer would form, or last at a process's temperature, isn't tested here.", "the_layer_alone_in_rev-vdW-DF2": {"copies_by_their_bonds": {"H to 3 Mo": 12, "H to 2 Mo": 3}}, "known_errors": ["Against 9 binding energies of H, O and small molecules on Ru, Rh and Ir, derived from measurements, the mean absolute error was 0.33 eV (29% of the mean size) in rev-vdW-DF2, 0.49 (43%) in r²SCAN+rVV10, 0.33 (29%) in optB88-vdW and 0.29 (25%) in RPBE. In rev-vdW-DF2, all of them were too strong. RPBE's error is mostly that of NH₃ and two alkanes, which it binds too weakly or not at all. In rev-vdW-DF2, 7 differences between them of over 0.2 eV (0.61 on average) were 25% off, and 100% had the right sign. So rev-vdW-DF2 missed our pass mark (0.2 eV and 25%, with differences under 50% off and 85% right in sign). Trends between faces are barely tested. No measured case had a halogen, a precursor or a large ligand, or was on Mo or a compound.", "That check is of clean faces. Among spectators only two values were checked, water's binding among O on Ru and CO's barrier to burning among O on Rh (with 0.44 of a layer, against the measured 0.5), and the mean absolute error was 0.18 eV (20% of the mean size) in rev-vdW-DF2, 0.33 (37%) in r²SCAN+rVV10, 0.18 (21%) in optB88-vdW and 0.27 (30%) in RPBE. These are too few for a pass.", "A lower arrangement may exist. A fragment that is no step's reactant has seldom had such a start.", "Of 161 random states and tops on covered faces, a search twice as long from another seed found one lower by over 0.1 eV for 29 (18%), by 1.12 eV at most, and only a higher one for 25. It found one for 1 of the 2 that had none.", "In 14 random cases with no spin in the narrower cells, VASP's r²SCAN+rVV10 gave the saddles' heights over their two ends within 0.008 eV of this program's on average (1.0% of their mean size), and 0.04 eV at worst."], "search": "The learned potential PET-MAD relaxed 68 starts, and then 32 changes to the lowest. Another learned potential relaxed the lowest again. DFT relaxed 5 of the proposed structures.", "reaction": "0.5 H2(g) → H*", "its_energy_eV": {"covered": {"rev-vdW-DF2": -0.43, "r²SCAN+rVV10": -0.52, "optB88-vdW": -0.36, "RPBE": -0.27, "range": "0.25 eV, 63% of their mean size (0.16 eV without RPBE)", "signs": "agree"}, "clean": {"rev-vdW-DF2": -0.77, "r²SCAN+rVV10": -0.9, "optB88-vdW": -0.75, "RPBE": -0.69}}, "rise_from_the_clean_face_eV": {"rev-vdW-DF2": 0.34, "r²SCAN+rVV10": 0.37, "optB88-vdW": 0.39, "RPBE": 0.42, "range": "0.08 eV, 21% of their mean size (0.05 eV without RPBE)", "signs": "agree"}, "in_rev-vdW-DF2": {"bonded": "H to 3 Mo", "bonded_on_the_clean_face": "H to 2 Mo", "bonds_to_the_slab_Å": {"H1–Mo(s)": [1.9, 1.96, 2.08]}, "bader_charge_e": -0.41, "work_function_eV": {"the_layer_alone": 4.94, "with_it": 4.92}, "wavenumbers_cm-1": "693 1015 1204", "to_the_nearest_spectators_Å": ["H1–H(l) 2.20", "H1–H(l) 2.58", "H1–H(l) 2.73"], "structure_Å": "H1 0.00 0.00 0.75; Mo(s) -1.01 -0.60 -0.83; Mo(s) -0.10 1.75 0.01; Mo(s) 1.94 -0.04 -0.01; H(l) 1.52 1.58 0.94; H(l) -0.80 -2.31 -0.07; H(l) -1.94 1.92 0.77"}, "run_times": ["a search for a fragment's layers with the learned potential PET-MAD (92 atoms): 1,230 s on 16 vCPUs (AMD EPYC).", "anneals by molecular dynamics, and relaxations with a learned potential, and not DFT (81 atoms): 141 s on one shared H100.", "relaxations with a learned potential, and not DFT, 2 runs (81 to 82 atoms): 1 to 2 s each on one shared H100.", "rev-vdW-DF2 relaxation of a slab in our DFT code, 9 runs (81 to 82 atoms): 53 to 130 s each on 16 vCPUs (AMD EPYC, Intel Xeon).", "rev-vdW-DF2 single point on a slab in our DFT code, with a search for lower electronic states, 3 runs (81 to 82 atoms): 82 to 775 s each on 16 vCPUs (AMD EPYC, Intel Xeon).", "a search for a fragment's poses with the learned potential PET-MAD (67 atoms): 62 s on 16 vCPUs (AMD EPYC).", "a search for a fragment's poses among spectators with the learned potential PET-MAD (82 atoms): 268 s on 16 vCPUs (Intel Xeon).", "r²SCAN+rVV10 single point on a slab in our DFT code, with a search for lower electronic states, 2 runs (81 to 82 atoms): 246 to 292 s each on 16 vCPUs (AMD EPYC).", "optB88-vdW single point on a slab in our DFT code, with a search for lower electronic states, 2 runs (81 to 82 atoms): 51 to 71 s each on 16 vCPUs (AMD EPYC).", "RPBE single point on a slab in our DFT code, with a search for lower electronic states, 2 runs (81 to 82 atoms): 36 to 60 s each on 16 vCPUs (AMD EPYC).", "rev-vdW-DF2 force constants of an adsorbate by finite differences in our DFT code (82 atoms): 75 s on 16 vCPUs (AMD EPYC)."]}